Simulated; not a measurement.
{"formula": "La6NiAl2", "space_group": "P-62m", "property": "electric field gradients and quadrupole couplings", "method": {"name": "r²SCAN", "program": "our DFT code", "known_error": "In our tests on 74 crystals, 83 quadrupole couplings of various elements lay typically 10% from the measured ones, and within 25% four times in five, though small ones can be far off."}, "notes": ["The gradients are for atoms at rest. Vzz is the tensor's principal value of largest size. A coupling is the size of eQVzz/h, for the isotope's tabulated quadrupole moment Q (Stone, IAEA, INDC(NDS)-0833, 2021). A site's number counts its element's sites in the structure's order.", "The gradient at Ni is less sure than the known error says. In our repeats of gradients over 0.3 × 10²¹ V/m² that passed our other checks, our DFT code's and VASP's sizes differed by over a quarter at 17 of 48 sites of Ni and 12 of 44 of Ir, against 4% of all others."], "caution": "Some of these results are doubtful; see the notes after them.", "values": {"sites": {"La1": {"Vzz_1e21_V_per_m2": 12.3, "asymmetry": 0.62, "isotope": "139La", "quadrupole_coupling_size_MHz": 61.4, "highest_NQR_line_MHz": 12.6}, "La2": {"Vzz_1e21_V_per_m2": -5.94, "asymmetry": 0.28, "isotope": "139La", "quadrupole_coupling_size_MHz": 29.6, "highest_NQR_line_MHz": 6.29}, "Ni": {"Vzz_1e21_V_per_m2": 7.0, "asymmetry": 0.0, "isotope": "61Ni", "quadrupole_coupling_size_MHz": 27.4, "highest_NQR_line_MHz": 13.7}, "Al": {"Vzz_1e21_V_per_m2": 2.35, "asymmetry": 0.0, "Vzz_axis": "along c", "isotope": "27Al", "quadrupole_coupling_size_MHz": 8.32, "highest_NQR_line_MHz": 2.5}}}, "structure": {"cell": {"a": 8.872, "c": 3.882}, "sites": [["La", "3f", 0.4078, 0, 0], ["La", "3g", 0.7622, 0, 0.5], ["Ni", "1a", 0, 0, 0], ["Al", "2d", "1/3", "2/3", 0.5]], "relaxed_in": "r²SCAN", "starting_structure": "a calculated one from the Alexandria database"}, "ground_state": {"method": "r²SCAN", "program": "our DFT code", "energy_above_hull_meV_per_atom": 56, "magnetic_order": "none"}, "notes_on_the_results": {"notes": ["By Löwdin's projections, Al's p orbital along the axis of Vzz holds 0.66 electrons, and the two across it 0.77 each on average. These counts move charge from anions to cations, so they compare only between sites with like neighbours, and to about 0.03 electron. In our tests an imbalance of under 0.2 electron followed the gradient poorly.", "At La1, La2 and Ni, a coarser mesh of k-points may change the gradient by up to a quarter, or by 0.04 × 10²¹ V/m² where it is small."]}, "run_times": {"this_property": ["Our DFT code, r²SCAN single point with electric field gradients (9 atoms, 2,100 k-points): 23 s on 16 vCPUs (AMD EPYC).", "Our DFT code, r²SCAN single point with electric field gradients (9 atoms, 784 k-points): 46 s on 4 vCPUs (AMD EPYC).", "Our DFT code, r²SCAN single point (9 atoms, 468 k-points): 37 s on 4 vCPUs (AMD EPYC).", "Together these used 12 vCPU-minutes."]}}